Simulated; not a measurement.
{"formula": "HgGa2Se4", "space_group": "I-4", "property": "relaxed structure and ground state", "method": {"name": "PBE0", "program": "dft", "in_general": "The crystal is relaxed with density functional theory in a plane-wave PAW code, using PBE0, a hybrid functional with a quarter of exact exchange, with spin. DFT starts from a learned potential's guess (PET-MAD or PET-OMat) where that lies near the starting structure, and from the starting structure too where the guess goes far. A few collinear magnetic orders are tried wherever a moment survives, and the relaxation keeps the starting symmetry unless such an order lowers it. All this is at 0 K, for perfectly ordered crystals, without zero-point energy, spin–orbit coupling, a Hubbard U or long-range dispersion forces. Here r²SCAN relaxes each crystal first and searches its magnetic orders. PBE0 then relaxes it again on a coarser k-mesh, and its energy is corrected to the usual mesh by the change that r²SCAN shows between the two. In HSE06, where we tested it, that leaves an error of about 2 meV per atom in an insulator, and up to 20 in a metal. Where both functionals give a crystal no moments and a gap of over 0.15 eV, and r²SCAN shows that the coarser mesh displaces its structure, that is corrected in the same way."}, "structure": {"cell": {"a": 5.807, "c": 10.89}, "sites": [["Hg", "2a", 0, 0, 0], ["Ga", "2b", 0, 0, 0.5], ["Ga", "2c", 0, 0.5, 0.25], ["Se", "8g", 0.2272, 0.2361, 0.6378]], "relaxed_in": "PBE0", "starting_structure": "a calculated one from the Materials Project", "before_relaxation": {"space_group": "I-4", "cell": {"a": 5.803, "c": 10.873}, "sites": [["Hg", "2a", 0, 0, 0], ["Ga", "2b", 0, 0, 0.5], ["Ga", "2c", 0, 0.5, 0.25], ["Se", "8g", 0.225, 0.237, 0.6388]]}}, "values": {"volume_Å3_per_atom": 26.23, "density_g_per_cm3": 5.93, "formation_energy_eV_per_atom": -0.634, "band_gap_eV": 2.48, "least_direct_gap_eV": 2.48, "magnetic_order": "none"}, "notes_on_the_results": {"notes": ["Relaxed HgGa₂Se₄: space group I-4, 7 atoms in the primitive cell, 26.23 Å³ per atom, 5.93 g/cm³", "Neighbours: Hg has 4 Se at 2.67 Å [HgSe₄ tetrahedron]. Ga1 has 4 Se at 2.42 Å [GaSe₄ tetrahedron, angles 103 to 113°]. Ga2 has 4 Se at 2.43 Å [GaSe₄ tetrahedron, angles 105 to 120°]. Se has 2 Ga at 2.42 and 2.43 Å and 1 Hg at 2.67 Å. The shortest Hg–Ga distance is 3.98 Å and Ga–Ga 3.98 Å.", "Formation energy: −0.634 eV per atom, from bcc Hg (space group Im-3m; PBE0 puts this form 18 meV per atom lower than α-Hg), α-Ga (space group Cmce) and trigonal Se (space group P3_121).", "Magnetism: no moments.", "r²SCAN had relaxed the crystal to 26.15 Å³ per atom.", "Band gap (PBE0): 2.48 eV, direct, at Γ. On this structure r²SCAN's gap is 1.40 eV, and direct."]}, "run_times": {"this_calculation": ["r²SCAN single point, 4 runs (7 atoms): from 5 s (32 k-points) to 17 s (256 k-points) on 4 vCPUs (Intel Xeon), summing to 46 s.", "r²SCAN relaxation (7 atoms, 4×4×4 k-mesh, 4 steps): 11 s on 4 vCPUs (Intel Xeon).", "PBE0 relaxation (7 atoms, 32 k-points, 4 steps): 56 s on 16 vCPUs (Intel Xeon).", "r²SCAN single point with band energies, 2 runs (7 atoms, 4×4×4 k-mesh): 8 s (bands at 3 k-points) and 15 s (bands at 62 k-points) on 4 vCPUs (Intel Xeon).", "PBE0 single point (7 atoms, 75 k-points): 18 s on 16 vCPUs (AMD EPYC).", "Together these used 25 vCPU-minutes."]}}